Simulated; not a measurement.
{"property": "capture of carriers at a defect's level", "host": "α-Al₂O₃", "formula": "Al2O3", "space_group": "R-3c", "defect": "Ge on a site of Al", "symbol": "Ge_Al", "level": "(+1/0)", "series": ["Capture at the levels of Ge_Al in α-Al₂O₃", "Capture at the (+1/0) level of Ge_Al in α-Al₂O₃, alone and with a neighbouring defect", "Capture at the (+1/0) level of defects on a site of Al in α-Al₂O₃", "Capture at the (+1/0) level of Ge on a cation's site, in several hosts"], "method": "Every value is calculated by DFT, and not measured, in our plane-wave PAW DFT code. Each is under its method's name: the screened hybrid HSE06; DD-r²SCAN, which is r²SCAN with a share of 1/ε∞ = 0.322 of unscreened exact exchange; the middle-range hybrid HISS; or plain r²SCAN, whose gap is too narrow. The cell has 190 sites, on r²SCAN's lattice, with one mean-value k-point and smooth cutoffs centred on 510 eV (HSE06 and HISS) and 540 eV (DD-r²SCAN and r²SCAN). Each charge's start came from a search of many sites, shapes and spins in r²SCAN and HSE06, on an earlier build. HSE06 relaxed those starts. To find two states that a downhill path joins, one charge's structure is then given the other charge and relaxed. Each method relaxed both states at those spins, and followed each along the line through the minima, with closed shells kept unpolarised. Lower electronic states were searched for at both minima's structures, and not at the other points. The points take a looser SCF tolerance than the default, which moved a test's energy by under 0.2 meV. Where the carrier leaves its orbital on the defect, the difference of the two curves is extended as a straight line. Levels have Kumagai and Oba's correction (Phys. Rev. B 89, 195205), and count from that method's own band edges. The ions beyond the cell are added, as a second vibration that a point charge displaces, to the relaxation energies, Huang–Rhys factors, light, barriers and cross-sections. Cross-sections follow Alkauskas, Yan and Van de Walle (Phys. Rev. B 90, 075202), on each method's anharmonic curves. All take HSE06's electron–phonon coupling with the bands within 26 meV of the edge, uncorrected for the cell's charge, and a point charge's Sommerfeld factor at HSE06's harmonic mean mass. That analysis is by our own code. There is no spin–orbit coupling, dispersion term, vibrational entropy or narrowing of the gap by vibrations.", "lab_check": {"result": "This kind missed most of the marks that were set before it was compared with measurements. Only its levels passed. The figures are HSE06's, mostly for Si, Ge and GaN, and no gate oxide or silicon nitride was checked.", "levels": "Passed in HSE06 and DD-r²SCAN, and missed in the other two. 55 of 57 were found, and missed by 0.13 eV on average (10% of the gap), and by up to 0.67. DD-r²SCAN's missed by 0.13, HISS's by 0.18 and r²SCAN's by 0.28. Differences within a host missed by 0.14 eV, which is 90% of their mean size, though those over 0.2 eV had the right sign in 93% of pairs. The only three in oxides (Ga₂O₃ and ZnO) were all about 0.4 eV too shallow (34 to 71% of their depth). HSE06's gaps of GaN and AlN are 8% too narrow, and the other hybrids' 5 to 16% too wide. Oxides' gaps may be further off.", "relaxation_energies": "Missed. 20 were too large by 0.17 eV on average (53% of the measured mean), as an offset and not a factor, and the other hybrids' were larger still. In GaN about 0.07 eV of that comes from how the measured ones are defined. Changes within a host were good to 28%, and those over 0.1 eV had the right sign in 96% of pairs. Ten phonon energies were 37% too low, largely as they leave out the ions beyond the cell.", "light": "Missed. All 16 energies were too low, by 0.45 eV on average (17%; DD-r²SCAN's missed by 12% and HISS's by 11%) and by up to 1.3 in ZnO, though changes over 0.2 eV within a host all had the right sign. Ten widths in GaN were within 11% on average, but their order was unreliable.", "cross_sections": "Missed badly. 30 of 44 got a value. The 16 that release under three times their relaxation energy were off by a median factor of 10, and by up to 10⁵. The other 14 were off by a median factor of about 6,000, and by up to 10¹⁰ or more, nearly all too low, as were all 7 at attractive centres.", "barriers": "Missed. The cross-sections' own had a value for only 11, which missed by 0.02 eV on average, or as much as their size. Of the 16 classical barriers on the curves, 8 were under 0.1 eV, and the rest were 0.12 to 2.3 eV. So a high barrier or a small cross-section here doesn't show that the real capture is slow."}, "known_error": "A random sample, of 69 levels of 25 defects, was repeated in HSE06 in a cell about twice as large, at one k-point. In gaps over 2 eV the levels moved by 0.3% of the gap on average, the relaxation energies by 1.5% of their mean and the barriers by 5% of theirs. In narrower gaps those were 1.3%, 7% and 27%, the last mostly in a few cases. Cross-sections typically moved under twofold, but at worst by over 10⁵ (in Ge). By the later, fuller set of those repeats, about one in nine distances between the minima, and one in seven Huang–Rhys factors, moved by 10% or more. Searching 26 crossings in all coordinates changed their barriers by about 20% of their mean, and lowered 5 by over 0.1 eV. In a small cell, VASP's HSE06 repeated 172 sums of the two relaxation energies to 0.3% of their mean in the wider gaps, and to 0.5% in the narrower. In one more it ended in another electronic state, and was 55% higher. A barrier that rests on an extended curve is rough. Searching 61 defects again, with three times the random moves, found a lower state at 7 of their 183 stable charges (4%).", "definitions": "Q is the mass-weighted distance along the straight line from the higher charge's minimum (x = 0) to the lower's (x = 1). A charge's relaxation energy is its energy at the other's structure above its own minimum. Its phonon energy is from the cell's curvature along Q about that minimum, and its Huang–Rhys factor counts the phonons in its relaxation. A barrier on the curves is the least classical energy at which the two states meet, with the carrier at its band's edge. Tunnelling or a crossing off the line can make a real activation energy far lower, and a repulsive centre's field adds to it. Marcus's is (released − λ)²/4λ, for the mean relaxation energy λ, where the two are within twofold. A capture is inverted if it releases more than the final charge's relaxation energy. Light's energies are vertical ones, between the level and that band's edge. They're given where they lie in the gap and both charges keep the carrier on the defect, and don't show that it glows. A width is at half height, for a Gaussian. It takes one vibration along the line for all those in the cell, and so is narrower than they would give wherever soft and stiff ones both take part. A cross-section is for direct capture by many phonons alone, into one final structure, and is the coefficient over √(3kT/m), with the density-of-states mass. It leaves out capture through excited or hydrogen-like states, other vibrations, Auger capture and light, so a real one can be far larger. The carrier is taken to be in its band, though many oxides trap holes by themselves. A host's atom between the sites, with an empty site beside it, has sometimes just swung aside by about 1 Å, with its bonds whole. A small v is a vacancy.", "notes_with_values_in_HSE06_unless_they_name_another_method": ["Some of these results are doubtful; see the notes after them."], "band_gap_eV": {"HSE06": 8.11, "DD-r²SCAN": 10.15, "HISS": 9.45, "r²SCAN": 7.15}, "level_above_valence_band_eV": {"HSE06": 5.95, "DD-r²SCAN": 7.22, "HISS": 6.79, "r²SCAN": 5.09}, "distance_between_the_minima_u½Å": {"HSE06": 1.89, "DD-r²SCAN": 1.93, "HISS": 1.93, "r²SCAN": 1.9}, "longest_move_of_an_atom_Å": {"HSE06": 0.18, "DD-r²SCAN": 0.2, "HISS": 0.18, "r²SCAN": 0.18}, "part_of_each_relaxation_energy_from_ions_beyond_the_cell_eV": 0.39, "states": [{"charge": 1, "net_spin_μB": 0, "structure_in_HSE06": "One Ge lies on a 6-fold site of Al, with 6 O at 1.84 to 1.95 Å.", "relaxation_energy_eV": {"HSE06": 2.05, "DD-r²SCAN": 2.26, "HISS": 2.24, "r²SCAN": 2.0}, "phonon_energy_meV": {"HSE06": 66, "DD-r²SCAN": 69, "HISS": 69, "r²SCAN": 65}, "Huang_Rhys_factor": {"HSE06": 29.0, "DD-r²SCAN": 31.0, "HISS": 30.0, "r²SCAN": 28.0}}, {"charge": 0, "net_spin_μB": 1, "structure_in_HSE06": "One Ge lies on a 6-fold site of Al, with 6 O at 1.97 to 2.12 Å.", "relaxation_is_a_rough_one_from_an_extended_curve_in": "r²SCAN", "relaxation_energy_eV": {"HSE06": 1.99, "DD-r²SCAN": 2.24, "HISS": 2.27, "r²SCAN": 1.98}, "phonon_energy_meV": {"HSE06": 62, "DD-r²SCAN": 64, "HISS": 64, "r²SCAN": 61}, "Huang_Rhys_factor": {"HSE06": 30.0, "DD-r²SCAN": 32.0, "HISS": 33.0, "r²SCAN": 30.0}}], "electron_capture": {"reaction": "Ge_Al(+1) + e⁻ → Ge_Al(0)", "centre": "attractive", "energy_released_eV": {"HSE06": 2.16, "DD-r²SCAN": 2.93, "HISS": 2.65, "r²SCAN": 2.06}, "barrier_rests_on_an_extended_curve_in": "HSE06, DD-r²SCAN, HISS and r²SCAN", "barrier_on_the_curves_eV": {"HSE06": 0.01, "DD-r²SCAN": 0.07, "HISS": 0.02, "r²SCAN": 0.0}, "Marcus's_barrier_eV": {"HSE06": 0.0, "DD-r²SCAN": 0.05, "HISS": 0.02, "r²SCAN": 0.0}, "emitted_light_eV": {"HSE06": 0.17, "DD-r²SCAN": 0.68, "HISS": 0.39}, "absorbed_light_that_frees_the_carrier_eV": {"HSE06": 4.21, "DD-r²SCAN": 5.19, "HISS": 4.89, "r²SCAN": 4.05}, "doubts_on_the_cross_section": "A value over 1.1e-13 cm² passes what s-wave scattering allows at 300 K, so it only shows that the capture is very fast.", "direct_multiphonon_cross_section_at_300_K_cm²": {"HSE06": 1.2e-12, "DD-r²SCAN": 3.4e-13, "HISS": 8.3e-13, "r²SCAN": 1.2e-12}, "its_range_among_the_hybrids_in_decades": 0.5, "in_HSE06": {"coupling_eV_per_u½Å": 0.2, "coupling_taken_at": "Ge_Al(0)", "Sommerfeld_factor_at_300_K": 10.0, "coefficient_at_300_K_cm³_per_s": 2.3e-05, "cross_section_cm²": {"150 K": 2.5e-12, "450 K": 7.7e-13}, "its_activation_energy_near_300_K_eV": -0.03}}, "hole_capture": {"reaction": "Ge_Al(0) + h⁺ → Ge_Al(+1)", "centre": "neutral", "energy_released_eV": {"HSE06": 5.95, "DD-r²SCAN": 7.22, "HISS": 6.79, "r²SCAN": 5.09}, "barrier_on_the_curves_eV": {"HSE06": "over 2.5", "DD-r²SCAN": "over 2.5", "HISS": "over 2.5"}, "Marcus's_barrier_eV": {"HSE06": 1.91, "DD-r²SCAN": "over 2.5", "HISS": 2.28, "r²SCAN": 1.22}, "emitted_light_eV": {"HSE06": 3.9, "DD-r²SCAN": 4.96, "HISS": 4.55, "r²SCAN": 3.1}, "its_width_at_0_K_eV": {"HSE06": 0.86, "DD-r²SCAN": 0.91, "HISS": 0.9, "r²SCAN": 0.84}, "absorbed_light_that_frees_the_carrier_eV": {"HSE06": 7.94, "DD-r²SCAN": 9.47, "HISS": 9.06}, "direct_multiphonon_cross_section_at_300_K_cm²": {"HSE06": "under 1e-24", "DD-r²SCAN": "under 1e-24", "HISS": "under 1e-24", "r²SCAN": "under 1e-24"}, "in_HSE06": {"coupling_eV_per_u½Å": 0.026, "coupling_taken_at": "Ge_Al(+1)", "Sommerfeld_factor_at_300_K": 1.0}}, "agreement_between_methods": {"the_level_lies": {"in the gap's upper half": "HSE06, DD-r²SCAN, HISS and r²SCAN"}, "the_lower_barrier_on_the_curves_is": {"the electron's": "HSE06, DD-r²SCAN, HISS and r²SCAN"}, "the_electron's_capture_is": {"inverted": "HSE06, DD-r²SCAN, HISS and r²SCAN"}, "the_hole's_capture_is": {"inverted": "HSE06, DD-r²SCAN, HISS and r²SCAN"}, "range_of_λ_among_the_hybrids_as_percent_of_its_mean": 11}, "atoms_in_HSE06": {"orbital_that_takes_the_carrier": "By Löwdin's projections at x = 0.5 and one k-point, which can make like atoms differ, it has 45% on Ge1 (mostly s), 9% on O3 (mostly p), 9% on O1 (mostly p), 9% on O2 (mostly p), 5% on O4 (mostly p) and 5% on O5 (mostly p), and 1% on the half of the atoms that is furthest from the defect.", "bonds_and_near_distances_that_change_most_Å_from_+1_to_0": ["O4–Ge1 1.951 → 2.116", "O5–Ge1 1.951 → 2.116", "O6–Ge1 1.951 → 2.116", "O1–Ge1 1.842 → 1.967", "O2–Ge1 1.842 → 1.967", "O3–Ge1 1.842 → 1.967"], "columns": "atom | place at x = 0, in Å from the defect's middle | move to x = 1, in Å | moments at x = 0 and 1, in μB | Bader charges likewise", "nearest_atoms": ["Ge1 | 0.00 0.00 0.00 | 0.00 0.00 0.12 | 0.00 0.36 | 2.59 1.95", "O1 | 0.90 -1.37 0.84 | 0.10 -0.14 0.04 | 0.00 0.12 | -1.57 -1.60", "O2 | -1.64 -0.09 0.84 | -0.17 -0.02 0.04 | 0.00 0.12 | -1.57 -1.60", "O3 | 0.74 1.47 0.84 | 0.07 0.16 0.04 | 0.00 0.12 | -1.57 -1.60", "O4 | -0.74 -1.25 -1.30 | -0.04 -0.04 -0.07 | 0.00 0.06 | -1.61 -1.64", "O5 | 1.45 -0.01 -1.30 | 0.06 -0.02 -0.07 | 0.00 0.06 | -1.61 -1.64", "O6 | -0.71 1.26 -1.30 | -0.01 0.06 -0.06 | 0.00 0.06 | -1.61 -1.64"]}, "curves_in_HSE06": {"columns": "x | Q in u½Å | the cell's energy in eV above its own minimum, of Ge_Al(+1) | of Ge_Al(0). Brackets mark a point that the curve leaves out, as one charge's electrons are changing their state there or before it, and a dash one that wasn't obtained.", "points": ["-1.09 | -2.07 | 2.617 | –", "-0.82 | -1.55 | 1.414 | –", "-0.55 | -1.04 | 0.615 | (2.833)", "-0.28 | -0.53 | 0.153 | (2.254)", "0.00 | 0.00 | 0.000 | 1.597", "0.25 | 0.47 | 0.115 | 0.935", "0.50 | 0.95 | 0.443 | 0.417", "0.75 | 1.42 | 0.964 | 0.103", "1.00 | 1.89 | 1.656 | 0.000", "1.29 | 2.44 | 2.650 | 0.134", "1.62 | 3.06 | 3.976 | 0.589", "1.96 | 3.71 | 5.570 | 1.386", "2.33 | 4.42 | 7.481 | 2.583"]}, "host_crystal": {"primitive_cell_Å": ["-4.7596 0.0000 0.0000", "2.3798 -4.1219 0.0000", "-2.3798 1.3740 4.3321"], "supercell_matrix": [[-2, -3, -1], [0, 2, -1], [3, 0, -1]], "nearest_image_Å": 12.7, "means_over_directions_in_r²SCAN": {"optical_permittivity": 3.1, "static_permittivity": 10.1, "mean_longitudinal_optical_phonon_meV": 108}, "masses_of_one_band_and_valley_in_HSE06": {"electron": {"density_of_states": 0.38, "harmonic_mean": 0.38}, "hole": {"density_of_states": 2.1, "harmonic_mean": 0.9}}}, "notes_on_the_results": {"notes_with_values_in_HSE06_unless_they_name_another_method": ["Ge_Al(0) is never the lowest charge (a negative U), by at least 0.35 eV: +1 and -1 are equal at 5.61 eV from the valence band's edge."]}, "run_times": ["HSE06 relaxation and search for lower electronic states in our DFT code, 3 runs (190 atoms): 17 to 21 s each on one H100.", "HSE06 in our DFT code: both charges' relaxations, the points of both curves, and the searches for lower electronic states (190 atoms): 193 s on one H100.", "HSE06 relaxation of the perfect supercell, and band edges in the primitive cell, in our DFT code (190 atoms): 22 s on one H200.", "HSE06 electron–phonon couplings with the band edges in our DFT code (190 atoms): 112 s on one H100.", "DD-r²SCAN in our DFT code: both charges' relaxations, the points of both curves, and the searches for lower electronic states (190 atoms): 160 s on one H100.", "DD-r²SCAN relaxation of the perfect supercell, and band edges in the primitive cell, in our DFT code (190 atoms): 14 s on one H200.", "HISS in our DFT code: both charges' relaxations, the points of both curves, and the searches for lower electronic states (190 atoms): 166 s on one H100.", "HISS relaxation of the perfect supercell, and band edges in the primitive cell, in our DFT code (190 atoms): 28 s on one H200.", "r²SCAN in our DFT code: both charges' relaxations, the points of both curves, and the searches for lower electronic states (190 atoms): 608 s on 32 vCPUs (AMD EPYC 9755).", "r²SCAN relaxation of the perfect supercell, and band edges in the primitive cell, in our DFT code (190 atoms): 12 s on 32 vCPUs (AMD EPYC)."]}